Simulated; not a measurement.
{"formula": "Ba4Ga2O7", "space_group": "P2_1/c", "property": "relaxed structure and formation energy", "method": {"name": "r²SCAN", "program": "dft", "known_error": "On oxides and halides in our tests, it missed measured formation enthalpies by 0.07 eV per atom and volumes by 1% on average. Its competing phases and elements may have used any of our builds. Put on one zero, their energies agreed within 0.13 meV per atom in nine of ten, but about one magnetic run in fifty ended in another state."}, "notes": ["A learned potential took the relaxation's first steps, and DFT finished it. No distortion of lower symmetry was looked for, except any that an order of spins or orbitals brings, so the crystal may be unstable against one.", "The hull is built from a list of measured and predicted phases of these elements, in the same method. Most of those were relaxed by a learned potential and then loosely by DFT, which in a few left the potential's cell as it was.", "A label such as Ba1 counts that element's sites, in the structure's order.", "The formation energy is relative to bcc Ba, α-Ga and O₂ molecules.", "Our list of phases has no other structure of this formula, so none was compared.", "The gap in r²SCAN is typically 20 to 30% too narrow, by our tests."], "structure": {"cell": {"a": 17.72, "b": 10.683, "c": 7.293, "beta": 98.77}, "sites": [["Ba", "4e", 0.0773, 0.0841, 0.6754], ["Ba", "4e", 0.0964, 0.7144, 0.5066], ["Ba", "4e", 0.2452, 0.2142, 0.9566], ["Ba", "4e", 0.2503, 0.5452, 0.7945], ["Ba", "4e", 0.4043, 0.7365, 0.5486], ["Ba", "4e", 0.4194, 0.1044, 0.6696], ["Ga", "4e", 0.0661, 0.0737, 0.2036], ["Ga", "4e", 0.2652, 0.5599, 0.299], ["Ga", "4e", 0.4106, 0.071, 0.187], ["O", "2a", 0, 0, 0], ["O", "4e", 0.0064, 0.6559, 0.1816], ["O", "4e", 0.1001, 0.5682, 0.8381], ["O", "4e", 0.1418, 0.1848, 0.1793], ["O", "4e", 0.1827, 0.5344, 0.4186], ["O", "4e", 0.2609, 0.0613, 0.6176], ["O", "4e", 0.2842, 0.7196, 0.2319], ["O", "4e", 0.3445, 0.1773, 0.2837], ["O", "4e", 0.3524, 0.0023, 0.9682], ["O", "4e", 0.4254, 0.5638, 0.8481], ["O", "4e", 0.4946, 0.1603, 0.1497]], "relaxed_in": "r²SCAN", "before_relaxation": {"source": "a measured one from the Crystallography Open Database", "space_group": "P2_1/c", "cell": {"a": 17.745, "b": 10.672, "c": 7.283, "beta": 98.96}, "sites": [["Ba", "4e", 0.0772, 0.0859, 0.6779], ["Ba", "4e", 0.0965, 0.7159, 0.5086], ["Ba", "4e", 0.2452, 0.2146, 0.9555], ["Ba", "4e", 0.2506, 0.5466, 0.7944], ["Ba", "4e", 0.4049, 0.7365, 0.5483], ["Ba", "4e", 0.4194, 0.1028, 0.6724], ["Ga", "4e", 0.0665, 0.0732, 0.2038], ["Ga", "4e", 0.2645, 0.5602, 0.297], ["Ga", "4e", 0.4103, 0.0706, 0.187], ["O", "2a", 0, 0, 0], ["O", "4e", 0.0046, 0.6569, 0.1821], ["O", "4e", 0.1007, 0.5697, 0.8373], ["O", "4e", 0.1421, 0.1827, 0.1739], ["O", "4e", 0.1826, 0.5374, 0.4176], ["O", "4e", 0.2598, 0.0629, 0.6193], ["O", "4e", 0.2836, 0.7172, 0.2231], ["O", "4e", 0.3448, 0.1785, 0.2831], ["O", "4e", 0.3511, 0.001, 0.9691], ["O", "4e", 0.425, 0.5652, 0.8483], ["O", "4e", 0.496, 0.1564, 0.1503]]}}, "values": {"formation_energy_eV_per_atom": -2.658, "energy_above_hull_meV_per_atom": 0, "cohesive_energy_eV_per_atom": 5.25, "band_gap_eV": 4.13, "gap_is_direct": false, "least_direct_gap_eV": 4.16, "density_g_per_cm3": 5.85, "volume_Å3_per_atom": 17.49, "magnetic_order": "none", "dimensions_of_bonding": 3, "is_polar": false, "nearest_neighbours_Å": {"Ga–O": 1.82, "Ba–O": 2.59}, "neighbours": {"Ba1": "9 O at 2.69 to 3.39 Å and 1 Ga at 3.28 Å [1 more O at 3.83 Å]", "Ba2": "7 O (6 at 2.59 to 2.87 and 1 at 3.55 Å) and 2 Ga at 3.40 and 3.47 Å [3 more O at 4.14 to 4.24 Å]", "Ba3": "8 O at 2.59 to 3.01 Å", "Ba4": "8 O at 2.60 to 3.24 Å [1 more O at 3.66 Å]", "Ba5": "7 O at 2.60 to 2.90 Å", "Ba6": "9 O at 2.81 to 3.60 Å and 4 Ga at 3.47 to 3.57 Å [2 more O at 4.25 to 4.27 Å]", "Ga1, Ga2 and Ga3": "4 O at 1.82 to 1.94 Å [GaO₄ tetrahedron, angles 99 to 124°]", "O1 and O9": "2 Ga at 1.91 to 1.94 Å (160 to 180° apart) and 4 Ba at 2.75 to 3.24 Å", "O2": "1 Ga at 1.86 Å and 5 Ba (4 at 2.59 to 2.90 and 1 at 3.39 Å)", "O3, O6, O8 and O10": "1 Ga at 1.84 to 1.86 Å and 5 Ba at 2.59 to 3.35 Å", "O4": "1 Ga at 1.82 Å and 4 Ba (3 at 2.65 to 2.73 and 1 at 3.15 Å)", "O5": "1 Ga at 1.83 Å and 4 Ba at 2.60 to 2.88 Å", "O7": "1 Ga at 1.82 Å and 4 Ba (3 at 2.64 to 2.90 and 1 at 3.55 Å)", "O11": "1 Ga at 1.82 Å and 5 Ba (3 at 2.60 to 2.86 and 2 at 3.38 to 3.60 Å)"}, "shortest_distances_of_other_pairs_Å": {"Ba–Ga": 3.19, "Ba–Ba": 3.62, "Ga–Ga": 3.79}, "lowest_mixture_of_other_formulas": [{"formula": "Ba3Ga4O9", "space_group": "P-1", "share_of_atoms": 0.615, "formation_energy_eV_per_atom": -2.528, "structure_is_from": "the Materials Project"}, {"formula": "BaO", "space_group": "Fm-3m", "share_of_atoms": 0.385, "formation_energy_eV_per_atom": -2.759, "structure_is_from": "the Materials Project"}], "energy_above_that_mixture_meV_per_atom": -41}, "measured": ["Measured at an unlisted temperature: a = 17.745 Å, b = 10.672 Å, c = 7.283 Å and β = 98.96° (Kahlenberg, Zeitschrift für anorganische und allgemeine Chemie 627, 2386, 2001; COD 1531565). The relaxed volume is 0.1% larger. In the measured cell, the relaxed fractional coordinates put every atom within 0.07 Å of its measured place.", "Measured: volume 17.47 Å³/atom (diffraction)."], "notes_on_the_results": {"notes": ["Through its 7 to 9 O, each Ba shares faces with 4 to 7 Ba and 0 to 1 Ga, edges with 1 to 7 Ba and 1 to 5 Ga, and corners with 4 to 11 Ba and 0 to 4 Ga. Through its 4 O, Ga1 shares a face with 1 Ba, edges with 5 Ba, and corners with 5 Ba and 1 Ga (Ga–O–Ga 180°). Through its 4 O, Ga2 shares a face with 1 Ba, edges with 4 Ba, and corners with 6 Ba and 1 Ga (Ga–O–Ga 160°). Through its 4 O, Ga3 shares a face with 1 Ba, edges with 6 Ba, and corners with 4 Ba and 1 Ga (Ga–O–Ga 160°).", "The relaxed crystal is itself among the listed phases, one from the Materials Project, and the Materials Project or the COD lists a sample in its space group.", "No moments survive from a start with parallel spins.", "The band gap is indirect, from a point near k = (0.16, 0, −0.16) to Γ. At their nearest, the two edges' k-points lie 0.14 Å⁻¹ apart. The least direct gap lies at Γ. Here k is in the reciprocal axes of the conventional cell."]}, "run_times": {"relaxation_and_ground_state": ["The learned potential PET-MAD, first guess at the structure, which DFT may not use (78 atoms): 15 s on 4 vCPUs (Intel Xeon).", "r²SCAN single point (78 atoms, 12 k-points, spin-polarised): 4 s on one H100 GPU.", "r²SCAN single point (78 atoms, 30 k-points): 1.9 min on 4 vCPUs (AMD EPYC).", "r²SCAN relaxation (78 atoms, 12 k-points, 8 steps): 38 s on 16 vCPUs (AMD EPYC).", "r²SCAN single point with band energies, 3 runs (78 atoms, 12 k-points): from 27 s (bands at 11 k-points) to 59 s (bands at 34 k-points) on 16 vCPUs (AMD EPYC), summing to 2.0 min.", "Together these used 51 vCPU-minutes and 4 s of an H100."]}}